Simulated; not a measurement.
{"formula": "CaHfTi2O7", "space_group": "P-1", "property": "point defect", "of": {"defect": "Al on Ti's site", "site": ["Ti", "2i", 0.374, 0.1287, 0.7515]}, "method": {"name": "HSE06 supercell at one k-point, with the atoms held where r²SCAN left them after a search in PBEsol, and corrected for its size", "program": "VASP 6.6.1, with our DFT code for the band gap and the permittivities, and pydefect 0.10.1 for the correction"}, "notes": ["VASP then ran HSE06 on three of the defect's structures and on the perfect cell, with the atoms held. Those are the states that were stable in r²SCAN or might become so, and the hybrid hasn't tested any other charge. The valence-band top is the perfect cell's highest level, moved by r²SCAN's step from its k-point to the true top, and the gap of 4.6 eV is HSE06's by our DFT code. These values leave out spin–orbit coupling, which hardly changes the ground state's gap.", "This Al has no valence electron left to give once the defect's charge is −1, so at +1 the further holes are on the host's atoms. Only the nearest neighbours are listed, so longer bonds may be left out.", "The remaining notes are on the crystal's structure and ground state.", "In a wide-gap oxide of Ti, V, Nb, Ta, Mo or W, the gap in r²SCAN is typically 0 to 15% below the measured edge of absorption, by our tests."], "caution": "Some of these results are doubtful; see the notes after them.", "values": {"host_band_gap_eV": 4.63, "stable_charges": [1, 0, -1], "transition_levels": [{"charges": "+1/0", "above_valence_band_eV": 0.71, "below_conduction_band_eV": 3.92}, {"charges": "0/-1", "above_valence_band_eV": 0.8, "below_conduction_band_eV": 3.83}]}, "structure": {"cell": {"a": 7.188, "b": 7.216, "c": 11.335, "alpha": 81.03, "beta": 80.87, "gamma": 60.64}, "sites": [["Ca", "2i", 0.0002, 0.2451, 0.0095], ["Ca", "2i", 0.2527, 0.4995, 0.4998], ["Hf", "2i", 0.2544, 0.9989, 0.4756], ["Hf", "2i", 0.4993, 0.7551, 0.9739], ["Ti", "2i", 0.0838, 0.4774, 0.2531], ["Ti", "2i", 0.1272, 0.8768, 0.2454], ["Ti", "2i", 0.3589, 0.6341, 0.7475], ["Ti", "2i", 0.374, 0.1287, 0.7515], ["O", "2i", 0.0381, 0.882, 0.4178], ["O", "2i", 0.0666, 0.2226, 0.7858], ["O", "2i", 0.0775, 0.838, 0.7825], ["O", "2i", 0.1111, 0.3256, 0.4015], ["O", "2i", 0.1655, 0.3927, 0.1032], ["O", "2i", 0.2111, 0.8764, 0.0706], ["O", "2i", 0.2444, 0.4458, 0.7219], ["O", "2i", 0.2991, 0.5553, 0.2784], ["O", "2i", 0.3397, 0.9248, 0.2933], ["O", "2i", 0.3774, 0.1166, 0.5823], ["O", "2i", 0.3798, 0.705, 0.5734], ["O", "2i", 0.3808, 0.1247, 0.9207], ["O", "2i", 0.3841, 0.5344, 0.9163], ["O", "2i", 0.4438, 0.8353, 0.792]], "relaxed_in": "r²SCAN", "starting_structure": "a guess, made by putting other elements into another crystal's structure, and relaxing or resizing it with learned potentials"}, "ground_state": {"method": "r²SCAN", "program": "our DFT code", "energy_above_hull_meV_per_atom": 0, "magnetic_order": "none"}, "notes_on_the_results": {"notes": ["Charges from +1 to −1 were calculated, in a supercell of 132 atoms whose images lie 12.4 Å apart. There, at one mean-value k-point, away from Γ, VASP relaxed eleven defect structures with PBEsol, and then, with r²SCAN, the best at each charge that the defect held. A relaxation stops, often at its first step in the second functional, once it is predicted to gain under 4 meV more in the first or 8 meV in the second, and that gain is counted. One that runs out of steps may have up to 50 meV left. The size correction (after Kumagai and Oba) uses a static permittivity of 37 to 56 by axis. Of three sites it is on the one that is lowest at a charge of −1, by 0.10 and 0.27 eV in PBEsol. Its other charges were started only there, and on another site its levels may differ. Of the four sites that Ti has, only three were calculated.", "As the Fermi level rises through the gap, the defect's charge goes from +1 to 0, then −1. (+1/0) lies 0.71 eV above the valence-band top and 3.92 eV below the conduction-band bottom. (0/−1) lies 0.80 eV above the valence-band top and 3.83 eV below the conduction-band bottom.", "Counting from the valence-band top, the study from r²SCAN's energies, in the same gap, has (+1/0) at 0.33 eV; (0/−1) at 0.88 eV.", "At a charge of −1, it has 6 O at 1.86 to 1.94 Å, where Ti had 6 O at 1.90 to 2.00 Å. At a charge of 0, with one unpaired electron and 82% of the atoms' spin on two O, it has 6 O at 1.86 to 1.98 Å, where Ti had 6 O at 1.90 to 2.00 Å. At a charge of +1, it has 6 O at 1.76 to 1.92 Å, where Ti had 6 O at 1.90 to 2.00 Å, and lies 0.3 Å off the site, and two O have formed a bond of 1.55 Å.", "At a charge of +1, HSE06 leaves a force of 1.0 eV/Å, net of any in the perfect cell, on an atom, so that state might gain up to some tenths of an eV by relaxing.", "The charge 0 is stable by only 0.05 eV, which is within this method's error, so it may not be stable at all. In the study in r²SCAN, the last hole at a charge of +1 is bound hardly more deeply, if at all, than one that traps itself in the perfect crystal, which gains 0.81 eV with its self-interaction avoided. So it may belong or pass to the host, and that charge may not be stable. In such a compound of Ti, HSE06's gap may be too wide as well as too narrow, and the levels' depths err with it."], "on_the_method": {"known_error": "Only two deep acceptors' levels were checked, which were 0.06 and 0.13 eV deeper than measured."}}, "run_times": {"this_property": ["Our DFT code, r²SCAN single point (44 atoms, 24 k-points): 7 s on 16 vCPUs (AMD EPYC).", "Our DFT code, HSE06 single point with band energies (44 atoms, 12 k-points, bands at 5 k-points): 4.2 min on 16 vCPUs (AMD EPYC).", "Our DFT code, r²SCAN single point with band energies (44 atoms, 48 k-points, bands at 4 k-points): 13 s on 16 vCPUs (AMD EPYC).", "Our DFT code, r²SCAN DFPT Γ-point phonons, permittivity and Born charges with their ground state (44 atoms, 24 k-points, further k-points of its own for the field's response): 12 min on 16 vCPUs (Intel Xeon).", "pydefect, finite-size charge corrections, 12 runs: 2 to 3 s each on 4 vCPUs, summing to 29 s.", "Its runs, timed or not, include those on the perfect crystal, and the semilocal search for the defect's structures."]}}